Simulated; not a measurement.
{"formula": "V2Rh3Pd", "space_group": "Cmmm", "property": "electric field gradients and quadrupole couplings", "method": {"name": "r²SCAN", "program": "our DFT code", "known_error": "In our tests on 74 crystals, none a known magnet or with a U, 83 quadrupole couplings lay typically 10% from the measured ones, but small ones can be far off, and in four salts with nearly degenerate d orbitals Fe's Mössbauer splittings were mostly 1.6 to 3 times too large."}, "notes": ["The gradients are for atoms at rest. Vzz is the tensor's principal value of largest size. A coupling is the size of eQVzz/h, for the isotope's tabulated quadrupole moment Q (Stone, IAEA, INDC(NDS)-0833, 2021). A site's number counts its element's sites in the structure's order.", "The gradient at Pd is what is left of large parts that cancel. In our repeats of gradients over 0.3 × 10²¹ V/m² that passed our other checks, our DFT code's and VASP's sizes differed by over a quarter at 3 of 36 sites of Pd and 12 of 55 of Pt.", "The gradients are those of the magnetic state, whose order, uneven filling of the orbitals or slight distortion can give a site a gradient or an asymmetry that the structure's symmetry forbids. Where it makes a site's atoms differ, the largest is given. An NQR line leaves out the hyperfine field of that order, which would split it.", "The remaining notes are on the crystal's structure and ground state.", "r²SCAN can give a metal moments that are too large, or that the real one lacks, and can choose the wrong order."], "caution": "Some of these results are doubtful; see the notes after them.", "values": {"sites": {"V": {"Vzz_1e21_V_per_m2": -0.39, "asymmetry": 0.45, "Vzz_axis": "along b", "isotope": "51V", "quadrupole_coupling_size_MHz": 0.493, "highest_NQR_line_MHz": 0.103}, "Rh1": {"Vzz_1e21_V_per_m2": -4.78, "asymmetry": 0.31}, "Rh2": {"Vzz_1e21_V_per_m2": 3.99, "asymmetry": 0.7}, "Pd": {"Vzz_1e21_V_per_m2": 3.1, "asymmetry": 0.86, "isotope": "105Pd", "quadrupole_coupling_size_MHz": 49.4, "highest_NQR_line_MHz": 13.4}}}, "structure": {"cell": {"a": 3.878, "b": 11.542, "c": 3.67}, "sites": [["V", "4i", 0, 0.335, 0], ["Rh", "2c", 0.5, 0, 0.5], ["Rh", "4j", 0, 0.1698, 0.5], ["Pd", "2a", 0, 0, 0]], "relaxed_in": "r²SCAN", "starting_structure": "a calculated one from the Alexandria database"}, "ground_state": {"method": "r²SCAN", "program": "our DFT code", "energy_above_hull_meV_per_atom": 36, "magnetic_order": "ferromagnetic", "kind_of_order_is_decided_in_this_method": false}, "notes_on_the_results": {"notes": ["By Löwdin's projections, V's d orbitals hold 3.77 electrons, and dxy + dx²−y² − (dxz + dyz)/2 − dz² is −0.02, with z along the axis of Vzz. These counts move charge from anions to cations, so they compare only between sites with like neighbours, and to about 0.03 electron. A positive imbalance makes Vzz more positive, but uneven p orbitals, which aren't counted, often outweigh it.", "At Rh1, Rh2 and Pd, a coarser mesh of k-points may change the gradient by up to a quarter, or by 0.04 × 10²¹ V/m² where it is small.", "Where the asymmetry is near 1, Vzz's sign and axis say little.", "The remaining notes are on the crystal's structure and ground state.", "The magnetic order is undecided, since the lowest states are too close to rank with confidence."]}, "run_times": {"this_property": ["Our DFT code, r²SCAN single point with electric field gradients, 2 runs (6 atoms, spin-polarised): 50 s (2,304 k-points) and 84 s (4,752 k-points) on 16 vCPUs (AMD EPYC).", "Our DFT code, r²SCAN single point (6 atoms, 1,080 k-points, spin-polarised): 1.7 min on 4 vCPUs (AMD EPYC).", "Together these used 43 vCPU-minutes."]}}